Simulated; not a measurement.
{"formula": "Y5ScCu6", "space_group": "Immm", "property": "orbital make-up of the electronic states", "method": {"name": "r²SCAN, with Löwdin's projections of the states", "program": "our DFT code", "known_error": "In our tests on 61 crystals, our DFT code and VASP agreed within 0.05 eV on a centre and 1 point on a share nine times in ten, but another choice of orbitals often changes a share by 10 to 60% of itself, and typically moves a centre by 0.1 eV, or by 0.3 for an early metal's d and 0.7 for a metal's p."}, "notes": ["Our DFT code projects the states on free atoms' orbitals, made orthogonal by Löwdin's method, and our own script averages over energy, so counts and shares are approximate.", "A shell's centre is the mean energy of the middle 80% of its filled states, over all its element's atoms, and its marks are the means around their 10% and 90% points. Its count includes its share of the bonds, so a formally empty shell has one too.", "Energies are from the Fermi level, and states are counted down to −12 eV, or −17 for Y 4d and Sc 3d. A shell may have gaps between its marks, so its centre is a mean and needn't be a level. Weight in a distant band can pull a mark far out, and the centre too.", "Densities of states are of both spins, and are converged to about 5%, except beside narrow peaks and in dips. Those at the Fermi level are averaged over about 0.1 eV, so beside a steep edge they take in its tail.", "The rest of the states lies in shells that aren't named, such as most elements' outer s, or in no orbital, as between the atoms. Most metals' empty p shells aren't projected on, so their neighbours' counts and shares take in part of that weight.", "The d shells of Y and Sc are wide enough to take in part of the neighbours' states, so their weight in the filled states and at the Fermi level can be too high."], "structure": {"cell": {"a": 4.835, "b": 6.862, "c": 14.548}, "sites": [["Y", "2a", 0, 0, 0], ["Y", "4i", 0, 0, 0.3318], ["Y", "4j", 0.5, 0, 0.1653], ["Sc", "2d", 0.5, 0, 0.5], ["Cu", "4h", 0, 0.2259, 0.5], ["Cu", "8l", 0, 0.2646, 0.1595]], "relaxed_in": "r²SCAN", "starting_structure": "a calculated one from the Alexandria database"}, "values": {"filled_shells": {"Y 4d": {"electrons_per_atom": 2.3, "centre_eV": -1.98, "lower_mark_eV": -4.1, "upper_mark_eV": -0.3}, "Sc 3d": {"electrons_per_atom": 1.8, "centre_eV": -1.79, "lower_mark_eV": -3.9, "upper_mark_eV": -0.2}, "Cu 3d": {"electrons_per_atom": 9.7, "centre_eV": -3.19, "lower_mark_eV": -3.6, "upper_mark_eV": -2.7}}, "states_at_the_fermi_level_per_eV_per_atom": 0.54, "mean_states_per_eV_per_atom_in_ranges_from_the_fermi_level": {"−1.5 to 0 eV": 0.59, "−0.3 to 0 eV": 0.6, "0 to 0.3 eV": 0.54, "0 to 1.5 eV": 0.73}, "shares_at_the_fermi_level_percent": {"Y 4d": 54, "Sc 3d": 11, "Cu 3d": 8, "the rest": 26}, "states_at_the_fermi_level_per_eV_per_atom_of_its_element": {"Y 4d": 0.71, "Sc 3d": 0.73, "Cu 3d": 0.087}}, "ground_state": {"method": "r²SCAN", "program": "our DFT code", "energy_above_hull_meV_per_atom": 27, "magnetic_order": "none"}, "notes_on_the_results": {"notes": ["Within 1.5 eV of the Fermi level the density of states, per eV and atom and averaged over about 0.1 eV, is highest (1.64) at +0.70 eV. It stays above half of that from +0.43 to +0.93 eV. Within 1.5 eV of the Fermi level it is lowest (0.13) at +1.25 eV."]}, "run_times": {"this_property": ["Our DFT code, r²SCAN single point with density of states (12 atoms, 8×8×8 k-mesh, 14×14×14 k-mesh for the density of states): 67 s on 16 vCPUs (AMD EPYC)."]}}